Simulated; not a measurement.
{"formula": "Zr4TiTe8", "space_group": "R-3m", "property": "Bader charges", "method": {"name": "r²SCAN+rVV10, with Bader's analysis of the density", "program": "our DFT code", "known_error": "In our tests on over 100 crystals, our DFT code's and VASP's mean charges of an element differed by 0.01 e in the median, and by about 0.3 e at most, in perchlorates, where our DFT code's match a calculation with all the electrons."}, "notes": ["Sites are numbered by element in the order of the structure's list, and are given only where an element's atoms differ by 0.05 e or more.", "A Bader charge is not an oxidation state: in a salt it's usually smaller, and in an alloy it also counts how the atoms share the space.", "Our own script averages the atoms' charges, and gives any maximum of the density on a bond between two like atoms of a non-metal or metalloid to those atoms.", "Electrons between the atoms, as in an electride, count as an atom's unless the density has a maximum there.", "The values leave out spin–orbit coupling.", "The remaining notes are on the crystal's structure and ground state.", "r²SCAN+rVV10 can give a metal moments that are too large, or that the real one lacks, and can choose the wrong order."], "values": {"mean_charges_e": {"Zr": 1.69, "Ti": 1.34, "Te": -1.01}, "charges_of_unlike_sites_e": {"Te1": -0.94, "Te2": -1.04}, "mean_basin_volumes_Å3": {"Zr": 15.4, "Ti": 12.4, "Te": 37.2}}, "structure": {"cell": {"a": 7.971, "c": 20.267}, "sites": [["Zr", "3a", 0, 0, 0], ["Zr", "9e", 0.5, 0, 0], ["Ti", "3b", 0, 0, 0.5], ["Te", "6c", 0, 0, 0.2467], ["Te", "18h", 0.1639, 0.8361, 0.0885]], "relaxed_in": "r²SCAN+rVV10", "starting_structure": "a calculated one from the Alexandria database"}, "ground_state": {"method": "r²SCAN+rVV10", "program": "our DFT code", "energy_above_hull_meV_per_atom": 53, "magnetic_order": "antiferromagnetic"}, "notes_on_the_results": {"notes": ["The remaining notes are on the crystal's structure and ground state.", "The crystal lies 53 meV per atom above another structure of this formula, one built by analogy with a form of LiZr₄Te₈, in space group C2/m."]}, "run_times": {"this_property": ["Our DFT code, r²SCAN+rVV10 single point with Bader charges (26 atoms, 200 k-points, spin-polarised): 3.9 min on 16 vCPUs (Intel Xeon)."]}}